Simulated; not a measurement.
{"formula": "Sc5Ta", "space_group": "Amm2", "property": "relaxed structure and formation energy", "method": {"name": "r²SCAN", "program": "dft", "known_error": "On alloys and other crystals with few anions or none in our tests, it missed measured formation enthalpies by 0.05 eV per atom and volumes by 1.5% on average. Its competing phases and elements may have used any of our builds. Put on one zero, their energies agreed within 0.13 meV per atom in nine of ten, but about one magnetic run in fifty ended in another state."}, "notes": ["A learned potential took the relaxation's first steps, and DFT finished it. No distortion of lower symmetry was looked for, except any that an order of spins or orbitals brings, so the crystal may be unstable against one.", "The values with spin–orbit coupling rest on a further run, with no atom moved and the spins started along c. All the others leave it out.", "The hull is built from a list of measured and predicted phases of these elements, in the same method. Most of those were relaxed by a learned potential and then loosely by DFT, which in a few left the potential's cell as it was.", "In our tests the cohesive energies of 22 transition metals missed by 0.4 eV per atom on average, and a compound carries its elements' errors in proportion.", "The states at the Fermi level are averaged over about 0.1 eV.", "A label such as Sc1 counts that element's sites, in the structure's order.", "The formation energy is relative to hcp Sc (ferromagnetic in r²SCAN, unlike the real metal; the moments lower that metal by about 40 meV per Sc atom) and bcc Ta.", "Our list of phases has no other structure of this formula, so none was compared."], "caution": "Some of these results are doubtful; see the notes after them.", "values": {"formation_energy_eV_per_atom": 0.107, "energy_above_hull_meV_per_atom": 108, "cohesive_energy_eV_per_atom": 4.58, "band_gap_eV": 0.0, "states_at_fermi_level_per_eV_per_atom": 0.99, "unenhanced_sommerfeld_coefficient_mJ_per_K2_per_mol_of_atoms": 2.33, "density_g_per_cm3": 4.87, "volume_Å3_per_atom": 23.06, "magnetic_order": "ferromagnetic", "kind_of_order_is_decided_in_this_method": false, "net_moment_μB_per_formula_unit": 1.39, "formation_energy_with_spin_orbit_eV_per_atom": 0.104, "band_gap_with_spin_orbit_eV": 0.0, "states_at_fermi_level_with_spin_orbit_per_eV_per_atom": 1.02, "dimensions_of_bonding": 3, "is_polar": true, "nearest_neighbours_Å": {"Sc–Sc": 3.09, "Sc–Ta": 3.09}, "neighbours": {"Sc1": "8 Sc at 3.09 to 3.33 Å and 4 Ta at 3.16 Å [anticuboctahedron]", "Sc2": "12 Sc at 3.17 to 3.33 Å [anticuboctahedron]", "Sc3": "2 Ta at 3.09 Å and 10 Sc (2 at 3.11, 6 at 3.17 and 2 at 3.32 Å) [anticuboctahedron]", "Sc4": "2 Ta at 3.14 Å and 10 Sc (6 at 3.17, 2 at 3.22 and 2 at 3.52 Å) [anticuboctahedron]", "Sc5": "10 Sc at 3.09 to 3.52 Å and 2 Ta at 3.11 Å [anticuboctahedron]", "Ta": "10 Sc at 3.09 to 3.16 Å and 2 Ta at 3.17 Å [anticuboctahedron]"}, "lowest_mixture_of_other_formulas": [{"formula": "Sc", "share_of_atoms": 0.833}, {"formula": "Ta", "space_group": "P-42_1m", "share_of_atoms": 0.167, "formation_energy_eV_per_atom": -0.01, "lies_below_the_elements_reference": true, "structure_is_from": "the Materials Project"}], "energy_above_that_mixture_meV_per_atom": 108}, "structure": {"cell": {"a": 5.128, "b": 3.165, "c": 17.05}, "sites": [["Sc", "2a", 0, 0, 0], ["Sc", "2a", 0, 0, 0.3283], ["Sc", "2a", 0, 0, 0.6571], ["Sc", "2b", 0.5, 0, 0.2145], ["Sc", "2b", 0.5, 0, 0.8986], ["Ta", "2b", 0.5, 0, 0.5554]], "relaxed_in": "r²SCAN", "before_relaxation": {"source": "a calculated one from the Alexandria database", "space_group": "Amm2", "cell": {"a": 5.082, "b": 3.178, "c": 16.967}, "sites": [["Sc", "2a", 0, 0, 0], ["Sc", "2a", 0, 0, 0.3285], ["Sc", "2a", 0, 0, 0.6579], ["Sc", "2b", 0.5, 0, 0.2132], ["Sc", "2b", 0.5, 0, 0.8974], ["Ta", "2b", 0.5, 0, 0.5542]]}}, "notes_on_the_results": {"notes": ["The magnetic order is undecided, since the lowest states are too close to rank with confidence. DFT often gives a metal weak moments that the real one lacks, so this one's may not be real."]}, "run_times": {"relaxation_and_ground_state": ["r²SCAN single point, 12 runs: from 12 s (6 atoms, 288 k-points, light settings) to 1.7 min (12 atoms, 144 k-points, spin-polarised, light settings) on 4 vCPUs (AMD EPYC), summing to 7.1 min.", "r²SCAN single point, 2 runs (spin-polarised): 29 s (6 atoms, 864 k-points) and 59 s (12 atoms, 432 k-points) on 16 vCPUs (AMD EPYC).", "r²SCAN relaxation, 2 runs (spin-polarised): 24 s (6 atoms, 288 k-points, 5 steps) and 99 s (12 atoms, 432 k-points, 4 steps) on 16 vCPUs (AMD EPYC).", "r²SCAN relaxation (6 atoms, 288 k-points, 5 steps): 23 s on 4 vCPUs (AMD EPYC).", "r²SCAN single point with band energies (6 atoms, 864 k-points, bands at 291 k-points, spin-polarised): 41 s on 16 vCPUs (AMD EPYC).", "r²SCAN single point with density of states (6 atoms, 162 k-points, 1,296-point k-mesh for the density of states, spin-polarised): 13 s on 16 vCPUs (AMD EPYC).", "r²SCAN+SOC single point with density of states (6 atoms, 162 k-points, 1,296-point k-mesh for the density of states): 43 s on 16 vCPUs (AMD EPYC).", "Together these used 1.9 vCPU-hours."]}}